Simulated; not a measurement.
{"formula": "NbC", "space_group": "Fm-3m", "property": "relaxed structure and ground state", "method": {"name": "PBEsol", "program": "dft", "in_general": "The crystal is relaxed with density functional theory in a plane-wave PAW code, using PBEsol, a GGA functional, with spin. DFT starts from a learned potential's guess (PET-MAD or PET-OMat) where that lies near the starting structure, and from the starting structure too where the guess goes far. A few collinear magnetic orders are tried wherever a moment survives, and the relaxation keeps the starting symmetry unless such an order lowers it. All this is at 0 K, for perfectly ordered crystals, without zero-point energy, spin–orbit coupling, a Hubbard U or long-range dispersion forces."}, "structure": {"cell": {"a": 4.45}, "sites": [["Nb", "4a", 0, 0, 0], ["C", "4b", 0.5, 0.5, 0.5]], "relaxed_in": "PBEsol", "starting_structure": "a measured one from the Crystallography Open Database", "before_relaxation": {"space_group": "Fm-3m", "cell": {"a": 4.469}, "sites": [["Nb", "4a", 0, 0, 0], ["C", "4b", 0.5, 0.5, 0.5]]}}, "values": {"volume_Å3_per_atom": 11.01, "density_g_per_cm3": 7.91, "formation_energy_eV_per_atom": -0.619, "band_gap_eV": 0.0, "magnetic_order": "none"}, "measured": ["Measured at an unlisted temperature: a = 4.469 Å (Wyckoff, Crystal Structures, volume 1, 1963; COD 9008682). The relaxed volume is 1.3% smaller."], "notes_on_the_results": {"notes": ["Relaxed NbC: space group Fm-3m, 2 atoms in the primitive cell, 11.01 Å³ per atom, 7.91 g/cm³", "Neighbours: Nb has 6 C at 2.22 Å and 12 Nb at 3.15 Å [NbC₆ octahedron]. C has 6 Nb at 2.22 Å.", "Formation energy: −0.619 eV per atom, from bcc Nb (space group Im-3m) and graphite (space group P6_3/mmc).", "Magnetism: no moments. No lower state came from starting with parallel spins.", "Band gap (PBEsol): none, so it is a metal. The density of states at the Fermi level, averaged over about 0.1 eV, is 0.36 per eV per atom."]}, "run_times": {"this_calculation": ["PBEsol single point, 4 runs (2 atoms): from 1 s (13×13×13 k-mesh, light settings) to 4 s (13×13×13 k-mesh, spin-polarised, light settings) on 4 vCPUs (Intel Xeon), summing to 12 s.", "PBEsol relaxation, 2 runs (2 atoms): 10 s (16×16×16 k-mesh, 5 steps) and 11 s (21×21×21 k-mesh, 4 steps) on 4 vCPUs (Intel Xeon).", "PBEsol single point with band energies (2 atoms, 2,000 k-points, bands at 298 k-points): 5 s on 4 vCPUs (Intel Xeon).", "Together these used 2.5 vCPU-minutes."]}}